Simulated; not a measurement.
{"formula": "Be4Si2O7(OH)2", "space_group": "Cmc2_1", "property": "relaxed structure and ground state", "method": {"name": "PBEsol", "program": "dft", "in_general": "The crystal is relaxed with density functional theory in a plane-wave PAW code, using PBEsol, a GGA functional, with spin. DFT starts from a learned potential's guess (PET-MAD or PET-OMat) where that lies near the starting structure, and from the starting structure too where the guess goes far. A few collinear magnetic orders are tried wherever a moment survives, and the relaxation keeps the starting symmetry unless such an order lowers it. All this is at 0 K, for perfectly ordered crystals, without zero-point energy, spin–orbit coupling, a Hubbard U or long-range dispersion forces."}, "values": {"volume_Å3_per_atom": 8.89, "density_g_per_cm3": 2.62, "formation_energy_eV_per_atom": -2.538, "band_gap_eV": 5.8, "least_direct_gap_eV": 5.98, "magnetic_order": "none"}, "structure": {"cell": {"a": 8.71, "b": 15.187, "c": 4.569}, "sites": [["Be", "8b", 0.1715, 0.0538, 0], ["Be", "8b", 0.1728, 0.279, 0.4944], ["H", "4a", 0, 0.1363, 0.7905], ["H", "4a", 0, 0.1972, 0.2775], ["Si", "8b", 0.1748, 0.3863, 0.9962], ["O", "4a", 0, 0.0921, 0.9468], ["O", "4a", 0, 0.2414, 0.4346], ["O", "4a", 0, 0.4177, 0.9318], ["O", "8b", 0.2056, 0.2902, 0.8443], ["O", "8b", 0.2066, 0.0425, 0.3499], ["O", "8b", 0.2086, 0.3757, 0.3463]], "relaxed_in": "PBEsol", "starting_structure": "a measured one from the Crystallography Open Database", "before_relaxation": {"space_group": "Cmc2_1", "cell": {"a": 8.713, "b": 15.268, "c": 4.568}, "sites": [["Be", "8b", 0.1726, 0.0525, 0], ["Be", "8b", 0.1736, 0.2798, 0.4947], ["H", "4a", 0, 0.1325, 0.7968], ["H", "4a", 0, 0.2006, 0.2641], ["Si", "8b", 0.1749, 0.3859, 0.9978], ["O", "4a", 0, 0.0876, 0.9416], ["O", "4a", 0, 0.2447, 0.4315], ["O", "4a", 0, 0.4153, 0.9354], ["O", "8b", 0.2062, 0.2909, 0.845], ["O", "8b", 0.2095, 0.043, 0.3503], ["O", "8b", 0.2101, 0.3757, 0.3438]]}}, "measured": ["Measured at an unlisted temperature: a = 8.713 Å, b = 15.268 Å and c = 4.568 Å (Downs and Ross, American Mineralogist 72, 979, 1987; COD 9001104). The relaxed volume is 0.5% smaller. In the measured cell, the relaxed fractional coordinates put every atom within 0.08 Å of its measured place."], "notes_on_the_results": {"notes": ["Relaxed Be₄Si₂O₇(OH)₂: space group Cmc2_1, 34 atoms in the primitive cell, 8.89 Å³ per atom, 2.62 g/cm³", "Neighbours: Be1 and Be2 have 4 O at 1.62 to 1.65 Å [BeO₄ tetrahedron, angles 106 to 115°]. H1 has 1 O at 0.98 Å, and faces 1 O at 2.28 Å (O–H···O 179°). H2 has 1 O at 0.98 Å, and faces 1 O at 2.20 Å (O–H···O 176°). Si has 4 O (1 at 1.62, 1 at 1.63 and 2 at 1.64 Å) [SiO₄ tetrahedron]. O1 and O2 have 1 H at 0.98 Å and 2 Be at 1.62 to 1.63 Å (Be–O–Be 134°). O3 has 2 Si at 1.62 Å (140° apart). O4, O5 and O6 have 2 Be at 1.63 to 1.65 Å and 1 Si at 1.63 to 1.64 Å. The shortest Be–Si distance is 2.79 Å, Be–Be 2.79 Å and Si–Si 3.05 Å.", "Formation energy: −2.538 eV per atom, from hcp Be (space group P6_3/mmc), H₂ molecules, Si (space group Fd-3m) and O₂ molecules.", "Magnetism: no moments survive from a start with parallel spins.", "Band gap (PBEsol): 5.80 eV, indirect, from a point near k = (0.5, 0.03, 0.4) to Γ. The least direct gap is 5.98 eV, at Γ. Here k is in the reciprocal axes of the conventional cell."]}, "run_times": {"this_calculation": ["The learned potential PET-MAD, first guess at the structure, which DFT may not use (34 atoms): 13 s on 4 vCPUs (AMD EPYC).", "PBEsol single point, 2 runs (34 atoms): 12 s (32 k-points, spin-polarised) and 18 s (120 k-points) on 4 vCPUs (AMD EPYC).", "PBEsol relaxation (34 atoms, 32 k-points, 7 steps): 13 s on 4 vCPUs (AMD EPYC).", "PBEsol single point with band energies (34 atoms, 32 k-points, bands at 58 k-points): 9 s on 16 vCPUs (AMD EPYC).", "PBEsol single point with band energies, 2 runs (34 atoms, 32 k-points): 11 s (bands at 15 k-points) and 13 s (bands at 19 k-points) on 4 vCPUs (AMD EPYC).", "Together these used 7.7 vCPU-minutes."]}}